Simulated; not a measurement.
{"formula": "Ag8GeS6", "space_group": "Pna2_1", "property": "point defect", "of": {"defect": "Fe on Ge's site"}, "method": {"name": "HSE06 supercell at one k-point, with the atoms held where r²SCAN left them after a search in PBEsol, and corrected for its size", "program": "VASP 6.6.1, with our DFT code for the band gap and the permittivities, and pydefect 0.10.1 for the correction", "known_error": "Twelve levels of V to Ni in five semiconductors, none an oxide or halide, lay 0.2 eV too near the valence band on average and up to 0.75."}, "notes": ["VASP then ran HSE06 on five of the defect's structures and on the perfect cell, with the atoms held. Those are the states that were stable in r²SCAN or might become so, with any other spin that lay lowest in PBEsol but that neither of the two could hold, and the hybrid hasn't tested any other charge. The valence-band top is the perfect cell's highest level, moved by r²SCAN's step from its k-point to the true top, and the gap of 1.5 eV is HSE06's by our DFT code.", "Only the nearest neighbours are listed, so longer bonds may be left out.", "The remaining notes are on the crystal's structure and ground state.", "r²SCAN puts Cu's and Ag's filled d levels too high, so such a compound's gap is typically 0.6 to 1.1 eV too narrow, and can close."], "caution": "Some of these results are doubtful; see the notes after them.", "values": {"host_band_gap_eV": 1.53, "stable_charges": null, "transition_levels": [{"charges": "+1/0", "above_valence_band_eV": null, "below_conduction_band_eV": null}, {"charges": "0/-1", "above_valence_band_eV": 0.24, "below_conduction_band_eV": 1.29}]}, "structure": {"cell": {"a": 15.187, "b": 7.489, "c": 10.618}, "sites": [["Ag", "4a", 0.0137, 0.0175, 0], ["Ag", "4a", 0.059, 0.2337, 0.2236], ["Ag", "4a", 0.0683, 0.5725, 0.9048], ["Ag", "4a", 0.0911, 0.6064, 0.5825], ["Ag", "4a", 0.1324, 0.2698, 0.7582], ["Ag", "4a", 0.2234, 0.0057, 0.9714], ["Ag", "4a", 0.2305, 0.8765, 0.5755], ["Ag", "4a", 0.2407, 0.6353, 0.7945], ["Ge", "4a", 0.1234, 0.7317, 0.2372], ["S", "4a", 0.004, 0.7274, 0.1164], ["S", "4a", 0.1139, 0.8259, 0.7549], ["S", "4a", 0.1204, 0.2709, -0.0056], ["S", "4a", 0.1217, 0.4942, 0.3631], ["S", "4a", 0.1276, 0.9727, 0.3612], ["S", "4a", 0.2402, 0.7286, 0.1125]], "relaxed_in": "r²SCAN", "starting_structure": "a measured one from the Crystallography Open Database"}, "ground_state": {"method": "r²SCAN", "program": "our DFT code", "energy_above_hull_meV_per_atom": 0, "magnetic_order": "none"}, "notes_on_the_results": {"notes": ["Charges from +2 to −4 were calculated, in a supercell of 120 atoms whose images lie 13.0 Å apart. There, at one mean-value k-point, away from Γ, VASP relaxed 40 defect structures with PBEsol, and then, with r²SCAN, the best at each charge that the defect held. A relaxation stops, often at its first step in the second functional, once it is predicted to gain under 4 meV more in the first or 8 meV in the second, and that gain is counted. One that runs out of steps may have up to 50 meV left. The size correction (after Kumagai and Oba) uses a static permittivity taken as 13.6 to 17.6 by axis. In our DFT code's perturbation theory with r²SCAN a polar vibration is too near zero in frequency to fix the permittivity, and that vibration is taken as real and very soft.", "A carrier is widely spread in the hybrid. In so small a cell its exchange with itself and the size correction then make its level too deep, so that isn't settled.", "As the Fermi level rises through the gap, the defect's charge seems to go from +1 to 0, then −1. (+1/0) isn't settled, and came out 0.08 eV above the valence-band top and 1.46 eV below the conduction-band bottom. (0/−1) lies 0.24 eV above the valence-band top and 1.29 eV below the conduction-band bottom.", "Counting from the valence-band top, the study from r²SCAN's energies, in the same gap, has (0/−1) at 0.69 eV.", "At a charge of −1, with five unpaired electrons and 85% of the atoms' spin on one Fe, it has 4 S at 2.27 Å, where Ge had 4 S at 2.22 Å. At a charge of 0, with four unpaired electrons and 87% of the atoms' spin on one Fe, it has 4 S at 2.23 to 2.26 Å, where Ge had 4 S at 2.22 Å, and one Ag atom has moved 1.1 Å towards the defect's site. At a charge of +1, with three unpaired electrons and 82% of the atoms' spin on one Fe, it has 4 S at 2.20 to 2.22 Å, where Ge had 4 S at 2.22 Å, and one Ag atom has moved 1.0 Å towards the defect's site.", "At a charge of +1 a carrier has a wide orbital, which in so small a cell gains up to 0.05 eV too much by exchange with itself, so it may be bound that much less.", "At a charge of −4 at least one starting structure didn't settle, or rearranged the whole cell, and is left out. Where Fe has a partly filled d or f shell, its levels are less sure, since its structures and spins come from semilocal functionals, and a hybrid too can misplace such a shell."]}, "run_times": {"this_property": ["Our DFT code, r²SCAN single point (60 atoms, 12 k-points): 22 s on 16 vCPUs (AMD EPYC).", "Our DFT code, HSE06 single point (60 atoms, 4 k-points): 5.1 min on 32 vCPUs (AMD EPYC).", "Our DFT code, r²SCAN single point with band energies (60 atoms, 16 k-points, bands at 4 k-points): 32 s on 16 vCPUs (AMD EPYC).", "Our DFT code, r²SCAN DFPT Γ-point phonons, permittivity and Born charges with their ground state (60 atoms, 24 k-points, 90-point k-mesh for the density and further k-points of its own for the field's response): 20 min on 32 vCPUs (AMD EPYC).", "pydefect, finite-size charge corrections, 46 runs: 2 to 4 s each on 4 vCPUs, summing to 2.0 min.", "Its runs, timed or not, include those on the perfect crystal, and the semilocal search for the defect's structures."]}}